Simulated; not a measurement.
{"formula": "ScPd2Ga", "space_group": "Fm-3m", "property": "orbital make-up of the electronic states", "method": {"name": "r²SCAN, with Löwdin's projections of the states", "program": "our DFT code", "known_error": "In our tests on 61 crystals, our DFT code and VASP agreed within 0.05 eV on a centre and 1 point on a share nine times in ten, but another choice of orbitals often changes a share by 10 to 60% of itself, and typically moves a centre by 0.1 eV, or by 0.3 for an early metal's d and 0.7 for a metal's p."}, "notes": ["Our DFT code projects the states on free atoms' orbitals, made orthogonal by Löwdin's method, and our own script averages over energy, so counts and shares are approximate.", "A shell's centre is the mean energy of the middle 80% of its filled states, over all its element's atoms, and its marks are the means around their 10% and 90% points. Its count includes its share of the bonds, so a formally empty shell has one too.", "Energies are from the Fermi level, and states are counted down to −12 eV, or −17 for Sc 3d, Ga 4s and Ga 4p. A shell may have gaps between its marks, so its centre is a mean and needn't be a level. Weight in a distant band can pull a mark far out, and the centre too.", "Densities of states are of both spins, and are converged to about 5%, except beside narrow peaks and in dips. Those at the Fermi level are averaged over about 0.1 eV, so beside a steep edge they take in its tail.", "The rest of the states lies in shells that aren't named, such as most elements' outer s, or in no orbital, as between the atoms. Most metals' empty p shells aren't projected on, so their neighbours' counts and shares take in part of that weight.", "The d shell of Sc is wide enough to take in part of the neighbours' states, so its weight in the filled states and at the Fermi level can be too high."], "caution": "The crystal's structure or ground state is in some doubt; see the notes after the results.", "structure": {"cell": {"a": 6.336}, "sites": [["Sc", "4a", 0, 0, 0], ["Pd", "8c", 0.25, 0.25, 0.25], ["Ga", "4b", 0.5, 0.5, 0.5]], "relaxed_in": "r²SCAN", "starting_structure": "a measured one from the Crystallography Open Database"}, "values": {"filled_shells": {"Sc 3d": {"electrons_per_atom": 1.7, "centre_eV": -2.79, "lower_mark_eV": -5.7, "upper_mark_eV": -0.3}, "Pd 4d": {"electrons_per_atom": 9.3, "centre_eV": -3.58, "lower_mark_eV": -4.9, "upper_mark_eV": -2.2}, "Ga 4s": {"electrons_per_atom": 1.2, "centre_eV": -6.92, "lower_mark_eV": -8.4, "upper_mark_eV": -1.9}, "Ga 4p": {"electrons_per_atom": 2.5, "centre_eV": -3.1, "lower_mark_eV": -5.4, "upper_mark_eV": -0.4}}, "states_at_the_fermi_level_per_eV_per_atom": 0.47, "mean_states_per_eV_per_atom_in_ranges_from_the_fermi_level": {"−1.5 to 0 eV": 0.43, "−0.3 to 0 eV": 0.5, "0 to 0.3 eV": 0.46, "0 to 1.5 eV": 0.42}, "shares_at_the_fermi_level_percent": {"Sc 3d": 31, "Ga 4p": 29, "Pd 4d": 26, "Ga 4s": 3, "the rest": 11}, "states_at_the_fermi_level_per_eV_per_atom_of_its_element": {"Sc 3d": 0.59, "Pd 4d": 0.25, "Ga 4s": 0.054, "Ga 4p": 0.54}}, "ground_state": {"method": "r²SCAN", "program": "our DFT code", "energy_above_hull_meV_per_atom": 0, "magnetic_order": "none"}, "notes_on_the_results": {"notes": ["Within 1.5 eV of the Fermi level the density of states, per eV and atom and averaged over about 0.1 eV, is highest (0.89) at −0.70 eV. It stays above half of that from −0.83 to +0.28 eV. Within 1.5 eV of the Fermi level it is lowest (0.14) at −1.00 eV.", "The remaining notes are on the crystal's structure and ground state.", "Learned potentials relaxed some other structures of this formula and put them higher, and DFT didn't calculate them, so one may still be lower."]}, "run_times": {"this_property": ["Our DFT code, r²SCAN single point with density of states (4 atoms, 10×10×10 k-mesh, 18×18×18 k-mesh for the density of states): 7 s on 4 vCPUs (AMD EPYC)."]}}